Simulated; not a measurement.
{"formula": "ScZnGa6", "space_group": "Cmmm", "property": "orbital make-up of the electronic states", "method": {"name": "r²SCAN, with Löwdin's projections of the states", "program": "our DFT code", "known_error": "In our tests on 61 crystals, our DFT code and VASP agreed within 0.05 eV on a centre and 1 point on a share nine times in ten, but another choice of orbitals often changes a share by 10 to 60% of itself, and typically moves a centre by 0.1 eV, or by 0.3 for an early metal's d and 0.7 for a metal's p."}, "notes": ["Our DFT code projects the states on free atoms' orbitals, made orthogonal by Löwdin's method, and our own script averages over energy, so counts and shares are approximate.", "A shell's centre is the mean energy of the middle 80% of its filled states, over all its element's atoms, and its marks are the means around their 10% and 90% points. Its count includes its share of the bonds, so a formally empty shell has one too.", "In our tests against measurement (in arXiv:1505.05245 and arXiv:2007.11150), r²SCAN put the d states of Zn and Cd 1.6 to 3.2 eV too high.", "Energies are from the Fermi level, and states are counted down to −17 eV. A shell may have gaps between its marks, so its centre is a mean and needn't be a level. Weight in a distant band can pull a mark far out, and the centre too.", "Densities of states are of both spins, and are converged to about 5%, except beside narrow peaks and in dips. Those at the Fermi level are averaged over about 0.1 eV, so beside a steep edge they take in its tail.", "The rest of the states lies in shells that aren't named, such as most elements' outer s, or in no orbital, as between the atoms. Most metals' empty p shells aren't projected on, so their neighbours' counts and shares take in part of that weight.", "The d shell of Sc is wide enough to take in part of the neighbours' states, so its weight in the filled states and at the Fermi level can be too high."], "structure": {"cell": {"a": 6.304, "b": 10.157, "c": 4.365}, "sites": [["Sc", "2a", 0, 0, 0], ["Zn", "2b", 0.5, 0, 0], ["Ga", "4e", 0.25, 0.25, 0], ["Ga", "4h", 0.2941, 0, 0.5], ["Ga", "4j", 0, 0.2019, 0.5]], "relaxed_in": "r²SCAN", "starting_structure": "a calculated one from the Alexandria database"}, "values": {"filled_shells": {"Sc 3d": {"electrons_per_atom": 2.1, "centre_eV": -2.27, "lower_mark_eV": -6.3, "upper_mark_eV": -0.4}, "Zn 3d": {"electrons_per_atom": 9.9, "centre_eV": -7.92, "lower_mark_eV": -8.3, "upper_mark_eV": -7.5}, "Ga 4s": {"electrons_per_atom": 1.2, "centre_eV": -6.06, "lower_mark_eV": -10.1, "upper_mark_eV": -1.5}, "Ga 4p": {"electrons_per_atom": 2.1, "centre_eV": -4.01, "lower_mark_eV": -8.9, "upper_mark_eV": -0.8}}, "states_at_the_fermi_level_per_eV_per_atom": 0.33, "mean_states_per_eV_per_atom_in_ranges_from_the_fermi_level": {"−1.5 to 0 eV": 0.37, "−0.3 to 0 eV": 0.32, "0 to 0.3 eV": 0.38, "0 to 1.5 eV": 0.44}, "shares_at_the_fermi_level_percent": {"Ga 4p": 51, "Ga 4s": 22, "Sc 3d": 19, "the rest": 8}, "states_at_the_fermi_level_per_eV_per_atom_of_its_element": {"Sc 3d": 0.5, "Zn 3d": 0.012, "Ga 4s": 0.095, "Ga 4p": 0.23}}, "ground_state": {"method": "r²SCAN", "program": "our DFT code", "energy_above_hull_meV_per_atom": 121, "magnetic_order": "none"}, "notes_on_the_results": {"notes": ["Within 1.5 eV of the Fermi level the density of states, per eV and atom and averaged over about 0.1 eV, is highest (0.61) at +1.45 eV. Within 1.5 eV of the Fermi level it is lowest (0.31) at −0.10 eV."]}, "run_times": {"this_property": ["Our DFT code, r²SCAN single point with density of states (8 atoms, 392 k-points, 2,160-point k-mesh for the density of states): 23 s on 16 vCPUs (Intel Xeon)."]}}